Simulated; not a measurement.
{"formula": "Rb2PoBr6", "space_group": "I4/m", "property": "relaxed structure and formation energy", "method": {"name": "r²SCAN+rVV10", "program": "our DFT code", "known_error": "On compounds with a large volume per atom in our tests, it missed measured formation enthalpies by 0.06 eV per atom and volumes by 1.7% on average."}, "notes": ["A learned potential took the relaxation's first steps, and DFT finished it. No distortion of lower symmetry was looked for, except any that an order of spins or orbitals brings, so the crystal may be unstable against one.", "The values with spin–orbit coupling rest on a further run, with no atom moved. All the others leave it out. In our tests on six compounds, our DFT code and VASP differed by 0.01 eV per atom on average in the coupling's effect on the formation energy.", "The hull is built from a list of measured and predicted phases of these elements, in the same method. Most of those were relaxed by a learned potential and then loosely by DFT, which in a few left the potential's cell as it was.", "Without spin–orbit coupling, which lowers free atoms of Tl, Pb, Bi and Po, the cohesive energy is too high.", "The density takes Po's mass number as 209.", "A label such as Br1 counts that element's sites, in the structure's order.", "Nearly all the compounds of Po from which the hull is built are copies of like elements' compounds, so a missing competing phase is likelier than usual.", "Polonium has no stable isotope, so this crystal is radioactive.", "Without spin–orbit coupling, the gap in r²SCAN+rVV10 of a compound of Pb, Bi or Po can be far wider than the real one, as it is in PbTe and Bi₂Te₃.", "With spin–orbit coupling a gap in r²SCAN+rVV10 is usually too narrow, so it needn't be nearer the real one than the gap without."], "caution": "Some of these results are doubtful; see the notes after them.", "structure": {"cell": {"a": 7.51, "c": 11.175}, "sites": [["Rb", "4d", 0, 0.5, 0.25], ["Po", "2a", 0, 0, 0], ["Br", "4e", 0, 0, 0.2481], ["Br", "8h", 0.2118, 0.3008, 0]], "relaxed_in": "r²SCAN+rVV10", "before_relaxation": {"source": "a calculated one, made by putting other elements into a structure from the Materials Project or the Crystallography Open Database, with its cell estimated from like compounds, by learned potentials and a fit to DFT's volumes", "space_group": "I4/m", "cell": {"a": 7.673, "c": 11.093}, "sites": [["Rb", "4d", 0, 0.5, 0.25], ["Po", "2a", 0, 0, 0], ["Br", "4e", 0, 0, 0.2492], ["Br", "8h", 0.2169, 0.2871, 0]]}}, "values": {"formation_energy_eV_per_atom": -1.263, "energy_above_hull_meV_per_atom": 0, "cohesive_energy_eV_per_atom": 2.71, "band_gap_eV": 2.82, "gap_is_direct": false, "least_direct_gap_eV": 3.11, "density_g_per_cm3": 4.53, "volume_Å3_per_atom": 35.01, "magnetic_order": "none", "formation_energy_with_spin_orbit_eV_per_atom": -1.21, "band_gap_with_spin_orbit_eV": 1.96, "least_direct_gap_with_spin_orbit_eV": 2.17, "dimensions_of_bonding": 3, "is_polar": false, "nearest_neighbours_Å": {"Po–Br": 2.76, "Rb–Br": 3.55}, "neighbours": {"Rb": "12 Br (4 at 3.55, 4 at 3.75 and 4 at 4.19 Å) [distorted RbBr₁₂ cuboctahedron]", "Po": "6 Br (4 at 2.76 and 2 at 2.77 Å) [PoBr₆ octahedron]", "Br1": "1 Po at 2.77 Å and 4 Rb at 3.75 Å", "Br2": "1 Po at 2.76 Å and 4 Rb (2 at 3.55 and 2 at 4.19 Å)"}, "lowest_mixture_of_other_formulas": [{"formula": "PoBr4", "space_group": "Pnnm", "share_of_atoms": 0.556, "formation_energy_eV_per_atom": -0.515, "structure_is_by_analogy": true}, {"formula": "RbBr", "space_group": "Pm-3m", "share_of_atoms": 0.444, "formation_energy_eV_per_atom": -1.985, "structure_is_from": "the Materials Project"}], "energy_above_that_mixture_meV_per_atom": -95}, "notes_on_the_results": {"notes": ["The formation energy is relative to bcc Rb, simple cubic Po and solid Br₂.", "The RbBr in the mixture lies 3 meV per atom below its usual form, which is in space group Fm-3m (COD 9009737).", "Another structure of this formula, one built by analogy with a form of Rb₂CeBr₆, in space group P2_1/c, is level with the crystal, and has nearly the same volume.", "The relaxed crystal is itself among the listed phases, one built by analogy with a form of Rb₂TeBr₆.", "No moments survive from a start with parallel spins.", "The band gap is indirect, from the zone-boundary point k = (0.5, 0.5, 0.5) to the zone-boundary point k = (0.5, 0, 0.5). The least direct gap lies at the zone-boundary point k = (0.5, 0, 0.5). Here k is in the reciprocal axes of the conventional cell."]}, "run_times": {"relaxation_and_ground_state": ["Our DFT code, r²SCAN+rVV10 single point, 2 runs (9 atoms, 3×3×3 k-mesh): 16 s and 38 s (spin-polarised) on 4 vCPUs (Intel Xeon).", "Our DFT code, r²SCAN+rVV10 relaxation (9 atoms, 3×3×3 k-mesh, 12 steps): 3.4 min on 4 vCPUs (Intel Xeon).", "Our DFT code, r²SCAN+rVV10 relaxation (9 atoms, 5×5×5 k-mesh, 2 steps): 21 s on 16 vCPUs (Intel Xeon).", "Our DFT code, r²SCAN+rVV10 single point with band energies (9 atoms, 3×3×3 k-mesh, bands at 55 k-points): 4 s on 16 vCPUs (AMD EPYC).", "Our DFT code, r²SCAN+rVV10 single point with band energies (9 atoms, 3×3×3 k-mesh, bands at 49 k-points): 31 s on 4 vCPUs (Intel Xeon).", "Our DFT code, r²SCAN+rVV10+SOC single point with band energies, 2 runs (9 atoms, 3×3×3 k-mesh): 12 s (bands at 8 k-points) and 2.2 min (with a search for the band edges over many further k-points) on 16 vCPUs.", "Together these used 64 vCPU-minutes."]}}